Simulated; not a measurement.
{"formula": "Ni2Zn", "space_group": "C2/m", "property": "relaxed structure and formation energy", "method": {"name": "r²SCAN", "program": "dft", "known_error": "On magnetic metals in our tests, it missed measured formation enthalpies by 0.08 eV per atom and volumes by 2% on average. Its competing phases and elements may have used any of our builds. Put on one zero, their energies agreed within 0.13 meV per atom in nine of ten, but about one magnetic run in fifty ended in another state."}, "notes": ["A learned potential took the relaxation's first steps, and DFT finished it. No distortion of lower symmetry was looked for, except any that an order of spins or orbitals brings, so the crystal may be unstable against one.", "The hull is built from a list of measured and predicted phases of these elements, in the same method. Most of those were relaxed by a learned potential and then loosely by DFT, which in a few left the potential's cell as it was.", "In our tests the cohesive energies of 22 transition metals missed by 0.4 eV per atom on average, and a compound carries its elements' errors in proportion.", "The states at the Fermi level are averaged over about 0.1 eV.", "A label such as Ni1 counts that element's sites, in the structure's order.", "The formation energy is relative to ferromagnetic fcc Ni and hcp Zn.", "r²SCAN can give a metal moments that are too large, or that the real one lacks, and can choose the wrong order."], "caution": "Some of these results are doubtful; see the notes after them.", "values": {"formation_energy_eV_per_atom": -0.145, "energy_above_hull_meV_per_atom": 24, "cohesive_energy_eV_per_atom": 3.74, "band_gap_eV": 0.0, "states_at_fermi_level_per_eV_per_atom": 0.59, "unenhanced_sommerfeld_coefficient_mJ_per_K2_per_mol_of_atoms": 1.4, "density_g_per_cm3": 9.04, "volume_Å3_per_atom": 11.19, "magnetic_order": "ferromagnetic", "kind_of_order_is_decided_in_this_method": true, "net_moment_μB_per_formula_unit": 0.6, "dimensions_of_bonding": 3, "is_polar": false, "nearest_neighbours_Å": {"Ni–Zn": 2.45, "Ni–Ni": 2.46}, "neighbours": {"Ni1": "8 Ni (2 at 2.46, 4 at 2.48 and 2 at 2.49 Å) and 4 Zn at 2.55 Å [cuboctahedron]", "Ni2": "6 Zn (4 at 2.47 and 2 at 2.52 Å) and 6 Ni (2 at 2.49 and 4 at 2.60 Å) [cuboctahedron]", "Ni3": "5 Zn at 2.45 to 2.53 Å and 7 Ni at 2.46 to 2.60 Å [cuboctahedron]", "Zn": "10 Ni at 2.45 to 2.55 Å and 2 Zn at 2.64 Å [cuboctahedron]"}, "lowest_mixture_of_other_formulas": [{"formula": "NiZn", "space_group": "P4/mmm", "share_of_atoms": 0.667, "formation_energy_eV_per_atom": -0.254, "structure_is_from": "the Materials Project"}, {"formula": "Ni", "share_of_atoms": 0.333}], "energy_above_that_mixture_meV_per_atom": 24}, "structure": {"cell": {"a": 7.654, "b": 3.633, "c": 4.986, "beta": 104.32}, "sites": [["Ni", "2a", 0, 0, 0], ["Ni", "2c", 0, 0, 0.5], ["Ni", "4i", 0.3305, 0, 0.1623], ["Zn", "4i", 0.3384, 0, 0.6734]], "relaxed_in": "r²SCAN", "before_relaxation": {"source": "a calculated one from the Alexandria database", "space_group": "C2/m", "cell": {"a": 7.77, "b": 3.683, "c": 5.051, "beta": 104.67}, "sites": [["Ni", "2a", 0, 0, 0], ["Ni", "2c", 0, 0, 0.5], ["Ni", "4i", 0.3308, 0, 0.1644], ["Zn", "4i", 0.3388, 0, 0.6757]]}}, "notes_on_the_results": {"notes": ["Another structure of this formula, one built by analogy with a form of Pd₂Zn, in space group Pnma, lies 5 meV per atom above the crystal, which counts as a tie, and has nearly the same volume."]}, "run_times": {"relaxation_and_ground_state": ["The learned potential PET-OMat, first guess at the structure, which DFT may not use (6 atoms): 10 s on 4 vCPUs (AMD EPYC).", "r²SCAN single point, 6 runs (6 atoms): from 7 s (162 k-points, spin-polarised) to 1.9 min (768 k-points, spin-polarised, light settings) on 4 vCPUs (Intel Xeon), summing to 3.5 min.", "r²SCAN single point, 13 runs (spin-polarised): from 8 s (12 atoms, 324 k-points, light settings) to 2.4 min (12 atoms, 384 k-points, light settings) on 16 vCPUs (Intel Xeon), summing to 7.5 min.", "r²SCAN relaxation, 3 runs (spin-polarised): from 14 s (6 atoms, 576 k-points, 5 steps) to 2.8 min (12 atoms, 768 k-points, 5 steps) on 16 vCPUs (Intel Xeon), summing to 3.8 min.", "r²SCAN single point (6 atoms, 648 k-points, spin-polarised, light settings): 13 min on 4 vCPUs (Intel Xeon).", "r²SCAN single point with band energies, 2 runs (6 atoms, 1,536 k-points, bands at 444 k-points, spin-polarised): 21 to 39 s each on 16 vCPUs (Intel Xeon).", "Together these used 4.4 vCPU-hours."]}}